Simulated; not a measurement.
{"formula": "Zn2(O2)F4", "space_group": "C2/m", "property": "refractive index and optical absorption", "method": {"name": "r²SCAN+rVV10 by independent particles, moved to HSE06's gap, without excitons, local fields, phonons or spin–orbit coupling", "program": "dft", "known_error": "We have no test on magnets, and in our tests on 54 other crystals with direct gaps over 1.2 eV, it missed the refractive index measured below the gap by 3% on average."}, "notes": ["In a magnet one shift for all transitions is crude, and those within an ion's own shell, which colour many such crystals, are missing. Its magnetic order, with its orbitals, has less symmetry than the given structure, and so adds to any difference between polarisations. Domains, or warmth, would average that part out. Local fields would lower the index and the absorption most for light polarised perpendicular to its layers. In our tests on four layered semiconductors, that index less the one within the layers was 0.2 to 0.6 too high, so a large birefringence may be half the real one, and a small one many times too small or of the wrong sign.", "The onsets share the error of HSE06's gap. We have no test on such magnets, and in our tests on 44 magnetic insulators of 3d metals HSE06 missed the measured gap by 0.7 eV on average.", "The remaining notes are on the crystal's structure and ground state.", "Where the moments lie on non-metals, the gap in r²SCAN+rVV10 can be far narrower than a hybrid functional's.", "r²SCAN+rVV10 can choose the wrong magnetic order, or give one to a crystal that really has none."], "caution": "The crystal's structure or ground state is in some doubt; see the notes after the results.", "values": {"refractive_index_at_long_wavelengths": 1.48, "electronic_permittivity": 2.18, "refractive_index_at_589_nm": 1.49, "refractive_index_at_589_nm_by_polarisation": {"at 34° from a": 1.46, "at 29° from b": 1.48, "at 26° from c": 1.53}, "birefringence_at_long_wavelengths": 0.066, "birefringence_at_589_nm": 0.068, "abbe_number": 65, "onset_of_direct_absorption_at_1_per_μm_eV": 4.8, "onset_above_band_gap_eV": 0.19, "onset_of_direct_absorption_at_10_per_μm_eV": 5.13, "direct_absorption_at_589_nm_per_μm": 0, "efficiency_of_an_ideal_solar_cell_0.5_μm_thick_by_direct_absorption_percent": 0.0}, "structure": {"cell": {"a": 5.417, "b": 3.12, "c": 12.042, "beta": 98.16}, "sites": [["Zn", "4i", 0.2203, 0, 0.1689], ["O", "4i", 0.0345, 0, 0.5496], ["F", "4i", 0.1381, 0, 0.9108], ["F", "4i", 0.421, 0, 0.7506]], "relaxed_in": "r²SCAN+rVV10", "starting_structure": "a calculated one from the Alexandria database"}, "ground_state": {"method": "r²SCAN+rVV10", "program": "dft", "energy_above_hull_meV_per_atom": 71, "magnetic_order": "antiferromagnetic"}, "notes_on_the_results": {"notes": ["Every transition is moved up by 1.88 eV, which makes the least direct gap 4.80 eV, as in HSE06. The band gap in HSE06 is 4.61 eV, and without phonons nothing is absorbed between the two.", "The transition across r²SCAN+rVV10's least direct gap is weak: its Kane energy 2|p|²/m is 0.10 eV, as a mean over polarisations. No transition at that point up to 3.0 eV higher has a mean Kane energy of 1 eV.", "Some polarisation reaches 1 per μm at 4.80 eV, and each has done so by 6.85 eV. But they don't all reach it at once until 7.04 eV.", "Up to 12 eV, the mean ε₂, smoothed by 0.1 eV, has peaks of 0.58 at 5.2 eV and 4.7 at 9.6 eV.", "The remaining notes are on the crystal's structure and ground state.", "In its magnetic order, a distortion strains the crystal by up to 0.7% and shifts atoms by up to 0.05 Å, which is averaged out in the structure that is given."]}, "run_times": {"this_property": ["HSE06 single point with band energies (16 atoms, 40 k-points, bands at 7 k-points, spin-polarised): 24 s on 16 vCPUs (AMD EPYC).", "r²SCAN+rVV10 single point with independent-particle optics (16 atoms, 216 k-points, 110 bands, k·p interpolation between the k-points, spin-polarised): 42 s on 16 vCPUs (AMD EPYC).", "r²SCAN+rVV10 single point with independent-particle optics (16 atoms, 216 k-points, 1 k-point for the optics, 25 empty bands, spin-polarised): 35 s on 16 vCPUs (AMD EPYC).", "Together these used 27 vCPU-minutes."]}}